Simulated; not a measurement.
{"material": "amorphous B₆₃Ca₃₇ oxide", "nominal_atomic_percent": {"B": 27.21, "Ca": 15.98, "O": 56.8}, "how_its_cells_were_made": "The learned potential PET-MAD-S 1.6 cooled 6 melts of about 100 atoms (starting temperature 2400 to 2800 K) at 65 to 77 K/ps, with its pressure corrected to DFT's, to 45% of their starting temperature, and then to 300 K in a few ps. VASP, in r²SCAN+rVV10 without spin, then relaxed each glass's atoms and volume at 0 K. Springs kept the hot anions from pairing. So fast a quench leaves more disorder than a real glass has, and the composition may really crystallise or unmix.", "cell": "Number 5 of 6. One cell's values scatter about the glass's.", "atoms_in_the_cell": {"B": 26, "Ca": 16, "O": 55}, "structure": {"method": "A learned potential's quench, last relaxed in r²SCAN+rVV10 by our DFT code.", "cubic_cell_side_angstrom": 10.364, "positions_angstrom": {"B": [[0.84, 7.79, 9.19], [3.86, 5.02, 0.86], [9.0, 10.25, 1.57], [1.63, 5.16, 2.18], [10.17, 2.82, 5.44], [1.34, 7.4, 1.01], [2.78, 0.29, 3.55], [7.61, 3.03, 1.73], [8.29, 6.69, 3.34], [6.34, 7.83, 4.19], [2.57, 5.48, 4.53], [4.26, 6.77, 9.57], [2.93, 2.49, 7.36], [2.83, 9.15, 8.13], [6.9, 8.9, 2.13], [4.74, 4.29, 5.37], [7.16, 1.36, 3.53], [9.16, 10.29, 4.13], [9.69, 9.67, 8.6], [4.11, 0.49, 9.63], [6.68, 4.12, 3.88], [7.5, 6.13, 8.44], [0.85, 4.29, 6.83], [6.12, 0.9, 8.1], [0.48, 3.31, 1.17], [1.19, 2.12, 3.28]], "Ca": [[0.72, 8.1, 3.87], [6.32, 5.97, 1.47], [9.2, 5.38, 0.14], [8.78, 5.57, 6.14], [7.74, 9.06, 6.32], [5.57, 3.94, 8.73], [1.06, 0.54, 6.26], [7.16, 2.35, 6.11], [3.86, 6.98, 6.56], [6.83, 8.65, 9.57], [8.94, 1.93, 9.16], [1.37, 0.68, 0.13], [2.08, 4.47, 9.15], [3.86, 8.9, 1.23], [4.51, 10.33, 5.43], [4.52, 2.29, 2.27]], "O": [[9.12, 6.96, 4.35], [5.95, 1.62, 4.02], [3.25, 9.13, 6.88], [4.62, 8.03, 9.34], [6.19, 0.3, 6.88], [1.97, 8.11, 8.53], [7.79, 9.57, 1.33], [2.6, 4.6, 1.15], [7.51, 7.15, 7.52], [0.36, 4.55, 1.76], [0.45, 3.12, 10.19], [3.16, 1.57, 6.42], [2.24, 6.73, 4.86], [7.17, 6.38, 9.78], [0.92, 6.77, 10.18], [6.79, 2.05, 8.36], [2.15, 4.74, 3.45], [0.74, 2.24, 2.0], [3.47, 4.86, 5.45], [5.39, 0.31, 9.15], [3.96, 10.26, 3.06], [9.98, 8.34, 9.01], [7.66, 4.08, 4.77], [1.64, 3.21, 7.24], [8.09, 0.77, 4.38], [6.94, 3.99, 2.5], [7.88, 4.84, 8.14], [5.39, 3.9, 6.44], [3.01, 10.19, 9.04], [8.38, 9.94, 8.36], [9.48, 2.19, 6.38], [3.57, 2.77, 8.52], [0.31, 0.22, 8.43], [5.57, 8.05, 5.25], [0.21, 4.15, 5.59], [1.52, 6.62, 2.12], [7.59, 1.74, 2.26], [4.89, 4.18, 0.73], [6.92, 8.94, 3.52], [9.6, 10.05, 2.83], [4.06, 6.4, 0.61], [6.84, 6.61, 3.74], [8.5, 6.52, 2.02], [4.01, 5.79, 8.66], [9.57, 0.48, 0.55], [0.6, 5.34, 7.6], [2.5, 1.69, 3.34], [1.98, 9.95, 4.35], [8.11, 3.36, 0.55], [5.29, 4.27, 4.07], [5.95, 8.23, 1.48], [1.58, 8.72, 1.06], [3.84, 0.92, 0.51], [9.7, 9.65, 5.18], [0.37, 2.12, 4.37]]}}, "density": {"method": "The volume that VASP's r²SCAN+rVV10 gave after the learned potential's quench.", "known_error": "It was 4% from the measured density (root mean square) in 45 oxide glasses and dense films.", "g_per_cm3": 2.69}, "thermal_conductivity": {"method": "Calculated by the harmonic theory of Allen and Feldman, in r²SCAN+rVV10 without spin, by our plane-wave PAW DFT code. That relaxed the cell's atoms again at its volume, to 0.003 eV/Å, and found its force constants by perturbation theory, at 500 eV and Γ. They were interpolated to 4×4×4 wavevectors, with the long-ranged forces of the Born charges. A mode's diffusivity sums its couplings to the others by the heat flux, and we gave that sum's delta function a Gaussian's standard deviation of 1.5 meV, which is four spacings of the lower half of the modes. The modes have Bose–Einstein statistics, and the structure is frozen at every temperature. Anharmonicity, the long free paths of sound waves, any electrons' heat and a film's interfaces are left out.", "known_error": "It usually reads low, and it failed its check on films. For about 55 bulk oxide glasses at room temperature, it gave a median 0.8 of the measured value, and 0.65 to 1.1 for eight in ten. About a quarter of those were measured as diffusivities, which we multiplied by our own heat capacities. For 19 oxide and nitride films the median was 0.8 too, but that range was 0.5 to 1.6, and it predicted the changes between one laboratory's films no better than assuming none. In–Zn and In–Ga–Zn oxides read 0.45 to 0.75, and no oxide of Hf or Zr could be checked. Other temperatures are nearly unchecked, and the cold values can be much lower still, as Si₃N₄'s was at 100 K.", "at_300_k_w_per_m_k": 0.737, "along_x_y_and_z_at_300_k_w_per_m_k": [0.73, 0.68, 0.8], "by_temperature_w_per_m_k": {"100 K": 0.456, "150 K": 0.583, "200 K": 0.656, "250 K": 0.703, "300 K": 0.737, "400 K": 0.785, "500 K": 0.819, "600 K": 0.844}}, "dielectric_response": {"method": "Perturbation theory in r²SCAN+rVV10 by our DFT code, on a shifted 2×2×2 mesh, with the ions' part from the harmonic modes at Γ. One soft mode can dominate that part in a cell.", "known_error": "These weren't themselves checked against measurements. In 356 oxide cells both constants were a median 2% above those of a method in VASP, whose static constant erred by about 25% against measured oxides. That one was 1.6 to 1.8 times too high for five of nine films with much La or Zr, and only 0.4 to 0.6 of the four highest measured constants, those of Nb₂O₅, SrTa₂O₆, LaLuO₃ and a bismuth borate.", "electronic_dielectric_constant": 2.73, "static_dielectric_constant": 9.18, "mean_born_charges_e": {"B": 2.18, "Ca": 2.39, "O": -1.73}}, "run_times": ["r²SCAN+rVV10 relaxation, perturbation theory with a field and Allen–Feldman sums in our DFT code (97 atoms): 280 s on 16 vCPUs (AMD EPYC)."]}